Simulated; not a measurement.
{"formula": "Ca2NiIrN2", "space_group": "Pmmm", "property": "Bader charges", "method": {"name": "r²SCAN, with Bader's analysis of the density", "program": "our DFT code", "known_error": "In our tests on over 100 crystals, our DFT code's and VASP's mean charges of an element differed by 0.01 e in the median, and by about 0.3 e at most, in perchlorates, where our DFT code's match a calculation with all the electrons."}, "notes": ["Sites are numbered by element in the order of the structure's list, and are given only where an element's atoms differ by 0.05 e or more.", "A Bader charge is not an oxidation state: in a salt it's usually smaller, and in an alloy it also counts how the atoms share the space.", "Our own script averages the atoms' charges, and gives any maximum of the density on a bond between two like atoms of a non-metal or metalloid to those atoms.", "Electrons between the atoms, as in an electride, count as an atom's unless the density has a maximum there.", "The values leave out spin–orbit coupling."], "caution": "The crystal's structure or ground state is in some doubt; see the notes after the results.", "values": {"mean_charges_e": {"Ca": 1.46, "Ni": 0.12, "Ir": -0.18, "N": -1.42}, "charges_of_unlike_sites_e": {"N1": -1.35, "N2": -1.49}, "mean_basin_volumes_Å3": {"Ca": 12.6, "Ni": 17.8, "Ir": 24.7, "N": 13.0}}, "structure": {"cell": {"a": 3.523, "b": 3.712, "c": 7.156}, "sites": [["Ca", "2q", 0, 0, 0.244], ["Ni", "1f", 0.5, 0.5, 0], ["Ir", "1h", 0.5, 0.5, 0.5], ["N", "1d", 0.5, 0, 0.5], ["N", "1e", 0, 0.5, 0]], "relaxed_in": "r²SCAN", "starting_structure": "a calculated one from the Open Quantum Materials Database"}, "ground_state": {"method": "r²SCAN", "program": "our DFT code", "energy_above_hull_meV_per_atom": 28, "magnetic_order": "antiferromagnetic", "kind_of_order_is_decided_in_this_method": false}, "notes_on_the_results": {"notes": ["The remaining notes are on the crystal's structure and ground state.", "The crystal lies 28 meV per atom above another structure of this formula, one from our own calculations in space group P4_2/mnm.", "The magnetic order is undecided, since the lowest states are too close to rank with confidence. Only some starts reach its moments, and DFT often gives such a metal moments that the real one lacks, so this one's may not be real."]}, "run_times": {"this_property": ["Our DFT code, r²SCAN single point with Bader charges (12 atoms, 448 k-points, spin-polarised): 27 s on 16 vCPUs (AMD EPYC)."]}}